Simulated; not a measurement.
{"material": "amorphous SiO₂/largely crystalline HfO₂ with an oxide layer of 75% Ti and 25% In", "family": "dipole layers between amorphous silica and largely crystalline hafnia", "design": {"dopant": "In", "codopant": "Ti", "share": 75}, "added_cations_1e14_per_cm2": {"In": 1.81, "Ti": 5.44}, "method": "Learned potentials made this structure. NEP89 quenched the two films, and PET-MAD relaxed them, and then, with every mass set to 25 u, melted the middle of the stack at 5000 K, held it at 3200 K for 4.5 ps, cooled it to 1400 K in 9 ps and then to 100 K, and relaxed it. r²SCAN at 500 eV (PAW, Γ point, dipole correction) then relaxed it for up to 12 steps, towards 0.12 eV/Å. Atoms tagged 0 stayed where the potentials put them, and those tagged 2 moved as one body. The undoped stacks' and crystalline oxides' values were calculated beforehand in the DFT code, with the same PAW files. A threshold shift is the vacuum step of a blank, which is the same stack with a layer of HfO₂, less this stack's.", "check_against_measurements": "This method missed its check: for six elements, differences between mean shifts were 0.32 V off, where 0.25 was allowed and predicting no change gives 0.44. That supports a large change's direction, and not its size. The other quantities are unchecked. No measured shift was compared for In. Measured with Ti alone, in other stacks: about +0.25 V for 1 nm of its oxide (Maeng et al., Applied Physics Letters 96, 082905, 2010).", "limits": "There is no silicon channel, gate metal or fixed charge, and the layer was put at the interface by hand. The potentials have no explicit long-range electrostatics. PET-MAD's energies favour large dipoles more than r²SCAN's do, so it probably exaggerates differences between layers. The slab's free faces can set its gap. The melt's height is fixed by an assumed volume for each oxide, which the added thickness mostly repeats.", "note": "This is one small glass. Its step scatters from glass to glass by 0.6 to 1.2 V, depending on the layer, so only the mean of many is a prediction. A state's shares are as the DFT code divides it among the atoms, and another division would give other shares.", "zero_of_the_shifts": "The blank only adds HfO₂ to HfO₂, which should shift nothing, yet its vacuum step lies 0.26 ± 0.05 V from that of the stack with no layer, for an unknown cause. So the zero of these shifts is unsure by about that much, and those from the blank were mostly more negative than the measured ones. This layer's mean shift is negative from the blank and positive from the stack with no layer, so the calculation doesn't show which way it moves a threshold.", "threshold_shift_of_all_cells_V": {"mean": -0.133, "standard_error": 0.06, "cells": 127, "mean_from_the_stack_with_no_layer": 0.128}, "r2SCAN": {"vacuum_step_hafnia_less_silica_eV": -2.103, "slab_gap_eV": 3.14, "highest_filled_state_shares": {"O": 0.95, "Si": 0.02, "Hf": 0.0, "Ti": 0.01, "In": 0.01}, "lowest_empty_state_shares": {"O": 0.2, "Si": 0.0, "Hf": 0.06, "Ti": 0.74, "In": 0.0}, "threshold_shift_V": 0.262, "largest_force_left_eV_per_angstrom": 0.218, "dopants": {"In": {"effective_coordination_number": 4.32, "oxygen_bond_angstrom": 2.084, "share_of_its_oxygens_on_Si": 0.56, "share_of_its_oxygens_on_Hf": 0.33}, "Ti": {"effective_coordination_number": 4.23, "oxygen_bond_angstrom": 1.867, "share_of_its_oxygens_on_Si": 0.21, "share_of_its_oxygens_on_Hf": 0.71}}, "Si_O_Si_bridges": 40, "oxygens_on_one_Si": 16, "O_O_bonds": 0}, "structure_from_the_learned_potentials": {"cell_angstrom": [10.5, 10.5, 29.0], "elements": "O Si O Si O O Si Si O Si O Si O O O O Si O O O O Si Si O O O Si O O O O O Si O O O O Si O O O O Si O O Si Si Si O O O Si O O Si O O O O O O Si Si O O O O O Si Si Si Si O Hf O O Hf O O O Hf Hf O O O Hf O Hf O Hf O O Hf O O O O Hf O O O O O Hf Hf O O Hf Hf O O Hf Hf O Hf O O Hf O O O O O O O O Hf O Hf O Hf O O O O O O Hf O O O Hf Hf Hf Ti In O O O O O O O O O Ti O Ti Ti In O O O O Ti Ti O", "tags": "00111000011111000101011110011001010101110110101111110011011000000000001111222222211212111121222212111111212122222222212111122221112212121111211111111111111111111111111", "positions_angstrom": [[10.264, 2.8, 5.457], [2.263, 7.018, 7.001], [1.661, 1.707, 12.703], [8.294, 0.61, 13.462], [3.533, 7.684, 11.011], [3.798, 2.827, 8.246], [10.419, 5.594, 7.496], [8.931, 3.667, 5.965], [3.517, 6.931, 5.998], [6.318, 6.012, 14.289], [4.654, 1.331, 10.101], [3.489, 2.354, 9.751], [6.807, 4.521, 14.623], [5.406, 9.51, 10.884], [2.628, 7.058, 8.581], [5.298, 7.05, 7.822], [6.586, 6.3, 8.414], [8.325, 9.553, 13.122], [7.691, 7.498, 8.479], [9.029, 6.85, 10.792], [1.378, 5.684, 6.818], [4.056, 8.995, 18.066], [4.045, 9.073, 11.711], [9.133, 2.566, 9.943], [0.328, 0.137, 11.028], [4.754, 1.205, 6.304], [3.985, 2.627, 6.642], [7.108, 1.029, 10.285], [4.16, 8.478, 16.517], [5.816, 10.239, 8.275], [1.142, 0.468, 6.087], [4.296, 8.891, 13.31], [9.658, 3.0, 8.527], [2.886, 10.178, 11.542], [2.437, 2.69, 6.093], [4.551, 3.147, 13.402], [10.167, 6.987, 8.273], [6.53, 5.148, 11.411], [3.497, 3.54, 10.834], [6.918, 1.232, 14.046], [7.506, 3.908, 5.179], [1.07, 8.254, 10.425], [5.773, 0.223, 9.852], [3.308, 9.922, 7.397], [10.47, 4.123, 12.839], [5.055, 7.336, 6.234], [0.31, 9.554, 9.852], [9.052, 7.56, 9.339], [6.518, 5.746, 9.927], [8.683, 1.627, 12.253], [9.28, 9.154, 9.554], [3.906, 4.091, 12.274], [1.452, 8.335, 6.493], [1.031, 9.946, 8.493], [2.246, 7.187, 10.152], [2.09, 1.634, 10.022], [5.306, 8.948, 6.011], [1.597, 5.821, 10.763], [7.073, 6.176, 12.669], [5.923, 6.235, 5.369], [10.247, 4.506, 8.679], [1.723, 9.815, 7.072], [6.281, 4.722, 5.94], [6.855, 5.044, 7.43], [4.933, 3.802, 6.012], [8.547, 2.899, 7.348], [9.44, 5.187, 6.275], [0.447, 2.175, 7.942], [0.943, 2.064, 6.372], [4.836, 10.209, 6.969], [1.751, 0.832, 11.405], [7.948, 2.235, 10.967], [2.676, 2.108, 17.71], [5.897, 2.726, 14.836], [0.713, 6.328, 23.758], [0.708, 8.77, 23.819], [9.462, 2.382, 23.396], [2.458, 6.377, 21.799], [4.208, 6.327, 23.756], [2.46, 1.13, 21.815], [2.459, 7.623, 23.388], [7.847, 8.064, 16.697], [8.763, 2.278, 18.448], [9.459, 9.102, 22.006], [4.085, 2.279, 19.793], [5.962, 2.382, 23.397], [2.334, 2.965, 15.047], [5.777, 0.831, 19.656], [9.351, 7.956, 18.389], [4.315, 3.689, 18.358], [5.956, 6.381, 21.798], [2.477, 4.768, 18.265], [0.712, 4.965, 22.281], [2.46, 3.848, 21.999], [7.71, 8.77, 23.821], [0.71, 3.527, 23.815], [7.715, 0.192, 20.121], [9.459, 7.626, 23.389], [6.103, 4.908, 18.159], [6.198, 2.512, 18.578], [10.108, 0.085, 17.913], [9.488, 1.04, 14.556], [6.733, 7.578, 18.268], [0.679, 3.686, 17.899], [4.21, 10.216, 22.297], [0.74, 10.318, 20.179], [9.462, 6.378, 21.802], [9.615, 0.987, 19.728], [7.711, 10.218, 22.299], [5.961, 3.852, 22.002], [7.711, 1.085, 23.774], [2.46, 2.38, 23.397], [0.71, 10.217, 22.298], [9.464, 3.848, 21.997], [7.713, 4.964, 22.278], [0.713, 1.083, 23.774], [4.208, 8.768, 23.817], [9.595, 6.308, 19.565], [4.211, 1.082, 23.772], [4.719, 6.051, 14.475], [4.282, 5.147, 20.07], [4.726, 1.403, 15.837], [0.732, 2.346, 19.442], [5.961, 9.106, 22.009], [7.713, 3.527, 23.812], [5.96, 1.134, 21.815], [5.959, 7.624, 23.388], [0.03, 6.858, 13.432], [3.127, 4.982, 15.12], [0.046, 2.577, 16.369], [4.21, 4.964, 22.28], [2.459, 9.103, 22.006], [7.76, 5.543, 20.149], [9.461, 1.129, 21.816], [1.016, 7.583, 19.498], [7.708, 6.33, 23.752], [4.092, 10.356, 20.31], [2.481, 1.01, 19.577], [0.713, 5.157, 20.138], [7.536, 2.752, 16.337], [4.209, 3.525, 23.813], [8.957, 1.176, 16.549], [2.482, 6.247, 19.688], [5.976, 6.372, 19.546], [0.554, 6.867, 15.437], [0.466, 2.532, 14.102], [4.028, 7.601, 19.034], [5.005, 5.189, 11.889], [2.364, 7.189, 14.708], [6.967, 7.289, 15.024], [2.585, 9.789, 18.297], [4.401, 3.981, 16.318], [5.308, 10.021, 18.226], [9.364, 7.024, 15.898], [2.627, 4.834, 13.058], [0.906, 5.512, 12.428], [7.157, 3.636, 11.361], [2.995, 1.485, 15.934], [3.355, 8.733, 14.901], [8.683, 7.64, 12.671], [2.491, 10.332, 15.228], [9.435, 4.8, 18.152], [1.017, 8.208, 16.725], [1.202, 5.243, 15.995], [0.579, 8.93, 18.249], [7.552, 3.62, 17.914], [7.961, 9.983, 16.402]]}, "structure_after_r2SCAN": {"cell_angstrom": [10.5, 10.5, 29.0], "elements": "O Si O Si O O Si Si O Si O Si O O O O Si O O O O Si Si O O O Si O O O O O Si O O O O Si O O O O Si O O Si Si Si O O O Si O O Si O O O O O O Si Si O O O O O Si Si Si Si O Hf O O Hf O O O Hf Hf O O O Hf O Hf O Hf O O Hf O O O O Hf O O O O O Hf Hf O O Hf Hf O O Hf Hf O Hf O O Hf O O O O O O O O Hf O Hf O Hf O O O O O O Hf O O O Hf Hf Hf Ti In O O O O O O O O O Ti O Ti Ti In O O O O Ti Ti O", "tags": "00111000011111000101011110011001010101110110101111110011011000000000001111222222211212111121222212111111212122222222212111122221112212121111211111111111111111111111111", "positions_angstrom": [[10.264, 2.8, 5.457], [2.263, 7.018, 7.001], [1.889, 1.676, 12.643], [8.578, 0.439, 13.376], [3.696, 7.65, 10.876], [3.798, 2.827, 8.246], [10.419, 5.594, 7.496], [8.931, 3.667, 5.965], [3.517, 6.931, 5.998], [6.461, 5.819, 14.202], [4.81, 1.361, 10.107], [3.572, 2.286, 9.732], [6.952, 4.31, 14.439], [5.547, 9.494, 10.872], [2.628, 7.058, 8.581], [5.298, 7.05, 7.822], [6.586, 6.3, 8.414], [8.49, 9.441, 12.876], [7.691, 7.498, 8.479], [9.007, 6.738, 10.719], [1.378, 5.684, 6.818], [4.311, 8.511, 17.841], [4.211, 8.973, 11.654], [9.258, 2.488, 9.952], [0.458, 0.064, 11.08], [4.754, 1.205, 6.304], [3.985, 2.627, 6.642], [7.249, 0.947, 10.236], [4.239, 7.893, 16.333], [5.816, 10.239, 8.275], [1.142, 0.468, 6.087], [4.51, 8.568, 13.206], [9.658, 3.0, 8.527], [3.039, 10.07, 11.626], [2.437, 2.69, 6.093], [4.891, 2.71, 13.21], [10.167, 6.987, 8.273], [6.598, 5.063, 11.352], [3.533, 3.452, 10.828], [7.364, 0.95, 14.336], [7.506, 3.908, 5.179], [1.144, 8.207, 10.438], [5.874, 0.207, 9.836], [3.308, 9.922, 7.397], [10.836, 4.239, 13.095], [5.055, 7.336, 6.234], [0.368, 9.507, 9.873], [9.055, 7.538, 9.333], [6.454, 5.724, 9.909], [8.708, 1.626, 12.278], [9.332, 9.11, 9.621], [4.112, 3.774, 12.275], [1.452, 8.335, 6.493], [1.031, 9.946, 8.493], [2.333, 7.158, 10.164], [2.242, 1.443, 9.976], [5.306, 8.948, 6.011], [1.801, 5.836, 10.958], [7.139, 6.076, 12.6], [5.923, 6.235, 5.369], [10.247, 4.506, 8.679], [1.723, 9.815, 7.072], [6.281, 4.722, 5.94], [6.855, 5.044, 7.43], [4.933, 3.802, 6.012], [8.547, 2.899, 7.348], [9.44, 5.187, 6.275], [0.447, 2.175, 7.942], [0.943, 2.064, 6.372], [4.836, 10.209, 6.969], [1.91, 0.72, 11.4], [8.04, 2.171, 10.929], [2.907, 1.656, 17.542], [6.146, 2.502, 14.761], [1.055, 5.808, 23.496], [1.049, 8.25, 23.557], [9.804, 1.862, 23.134], [2.8, 5.857, 21.537], [4.55, 5.807, 23.494], [2.801, 0.61, 21.553], [2.8, 7.103, 23.126], [8.071, 7.737, 16.629], [9.045, 1.838, 18.281], [9.801, 8.582, 21.744], [4.418, 1.749, 19.551], [6.303, 1.862, 23.135], [2.643, 2.653, 15.07], [6.109, 0.323, 19.358], [9.649, 7.648, 18.328], [4.727, 3.187, 18.164], [6.298, 5.861, 21.536], [2.89, 4.334, 17.956], [1.054, 4.445, 22.019], [2.801, 3.328, 21.738], [8.052, 8.25, 23.559], [1.052, 3.007, 23.554], [8.03, -0.327, 19.866], [9.801, 7.106, 23.127], [6.425, 4.491, 17.963], [6.535, 2.064, 18.376], [10.448, -0.269, 17.628], [9.896, 0.745, 14.36], [7.038, 7.212, 18.208], [1.083, 3.221, 17.776], [4.551, 9.697, 22.035], [1.04, 9.784, 19.914], [9.804, 5.858, 21.54], [9.915, 0.503, 19.455], [8.053, 9.698, 22.037], [6.303, 3.333, 21.74], [8.053, 0.565, 23.512], [2.802, 1.86, 23.135], [1.051, 9.697, 22.036], [9.805, 3.328, 21.736], [8.055, 4.444, 22.016], [1.055, 0.563, 23.512], [4.55, 8.248, 23.555], [9.954, 5.868, 19.328], [4.553, 0.562, 23.511], [4.882, 5.888, 14.541], [4.612, 4.633, 19.845], [4.97, 1.071, 15.715], [1.048, 1.857, 19.298], [6.303, 8.586, 21.748], [8.055, 3.007, 23.55], [6.302, 0.614, 21.553], [6.301, 7.104, 23.126], [0.051, 6.836, 13.489], [3.367, 4.661, 15.19], [0.305, 2.247, 16.241], [4.551, 4.444, 22.018], [2.8, 8.583, 21.744], [8.101, 5.027, 19.894], [9.802, 0.609, 21.554], [1.366, 7.049, 19.11], [8.05, 5.81, 23.49], [4.439, 9.831, 20.046], [2.794, 0.513, 19.348], [1.075, 4.653, 19.865], [7.912, 2.634, 16.199], [4.551, 3.005, 23.551], [9.163, 0.884, 16.285], [2.832, 5.768, 19.421], [6.291, 5.904, 19.364], [0.593, 6.537, 15.355], [0.73, 2.466, 14.078], [4.348, 7.132, 18.834], [5.128, 4.971, 11.951], [2.381, 6.737, 14.241], [7.192, 7.065, 14.938], [2.865, 9.319, 18.082], [4.822, 3.595, 16.143], [5.572, 9.544, 17.894], [9.483, 6.452, 16.024], [2.941, 4.468, 13.19], [1.359, 5.601, 12.703], [7.263, 3.582, 11.232], [3.249, 1.044, 15.748], [3.492, 8.229, 14.685], [8.783, 7.485, 12.597], [2.777, 9.878, 15.013], [9.777, 4.345, 17.986], [1.178, 7.948, 16.402], [1.452, 4.988, 15.945], [0.833, 8.562, 18.031], [7.968, 3.314, 17.826], [8.286, 9.63, 16.319]]}, "run_times": ["melt and quench of 2 cells with the learned potential PET-MAD, 64 runs (167 atoms): 2,274 to 6,223 s each on 4 vCPUs (AMD EPYC, Intel Xeon).", "r²SCAN relaxation, 128 runs (167 atoms): 106 to 886 s each on 16 vCPUs (AMD EPYC, Intel Xeon).", "HSE06 single point, 4 runs (167 atoms): 436 to 831 s each on 16 vCPUs (AMD EPYC, Intel Xeon)."]}